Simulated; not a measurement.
{"formula": "LaY3O6", "space_group": "C2", "property": "point defect", "of": {"defect": "La on Y's site", "site": ["Y", "4c", 0.2415, 0.2789, 0.7386]}, "method": {"name": "HSE06 supercell at one k-point, with the atoms held where r²SCAN left them after a search in PBEsol, and corrected for its size", "program": "VASP 6.6.1, with our DFT code for the band gap and the permittivities, and pydefect 0.10.1 for the correction"}, "notes": ["VASP then ran HSE06 on four of the defect's structures and on the perfect cell, with the atoms held. Those are the states that were stable in r²SCAN or might become so, with any other spin that lay lowest in PBEsol but that neither of the two could hold, and the hybrid hasn't tested any other charge. The valence-band top is the perfect cell's highest level, moved by r²SCAN's step from its k-point to the true top, and the gap of 5.2 eV is HSE06's by our DFT code.", "An electron that might trap itself beside it wasn't sought.", "The remaining notes are on the crystal's structure and ground state.", "The gap in r²SCAN is typically 20 to 30% too narrow, by our tests."], "caution": "Some of these results are doubtful; see the notes after them.", "values": {"stable_charges": null, "transition_levels": null}, "structure": {"cell": {"a": 15.293, "b": 10.789, "c": 10.785, "beta": 134.85}, "sites": [["La", "2a", 0, 0, 0], ["La", "2a", 0, 0.4939, 0], ["La", "4c", 0.03, 0.7764, 0.2831], ["Y", "2b", 0, 0.0609, 0.5], ["Y", "2b", 0, 0.5543, 0.5], ["Y", "4c", 0.0344, 0.2758, 0.7812], ["Y", "4c", 0.2415, 0.2789, 0.7386], ["Y", "4c", 0.2485, 0.5261, 0.9667], ["Y", "4c", 0.2487, 0.0262, 0.5339], ["Y", "4c", 0.2497, 0.2742, 0.249], ["O", "4c", 0.1056, 0.4049, 0.7045], ["O", "4c", 0.114, 0.1517, 0.0087], ["O", "4c", 0.1152, 0.1755, 0.4747], ["O", "4c", 0.1156, 0.9096, 0.5266], ["O", "4c", 0.1232, 0.3699, 0.2684], ["O", "4c", 0.1227, 0.6482, 0.2189], ["O", "4c", 0.123, 0.6698, 0.7568], ["O", "4c", 0.1317, 0.8761, 0.993], ["O", "4c", 0.1519, 0.1361, 0.7811], ["O", "4c", 0.1534, 0.6302, 0.5256], ["O", "4c", 0.1565, 0.4112, 0.0219], ["O", "4c", 0.1591, 0.9171, 0.2917]], "relaxed_in": "r²SCAN", "starting_structure": "a guess, made by putting other elements into another crystal's structure, and relaxing or resizing it with learned potentials"}, "ground_state": {"method": "r²SCAN", "program": "our DFT code", "energy_above_hull_meV_per_atom": 22, "magnetic_order": "none"}, "notes_on_the_results": {"notes": ["Charges from +2 to −2 were calculated, in a supercell of 80 atoms whose images lie 10.8 Å apart. There, at one mean-value k-point, away from Γ, VASP relaxed 18 defect structures with PBEsol, and then, with r²SCAN, the best at each charge that the defect held. A relaxation stops, often at its first step in the second functional, once it is predicted to gain under 4 meV more in the first or 8 meV in the second, and that gain is counted. One that runs out of steps may have up to 50 meV left. The size correction (after Kumagai and Oba) uses a static permittivity of 14.0 to 14.2 by axis. Of three sites it is on the one that is lowest at a charge of 0, by 0.04 and 0.09 eV in PBEsol. Its other charges were started only there, and on another site its levels may differ. Of the seven sites that Y has, only three were calculated.", "Its levels in HSE06 aren't settled, since the study in r²SCAN, with self-interaction taken out, traps a hole on it, and the hybrid binds it less than that study does, and by under 0.6 eV if at all, on a structure from that study.", "Counting from the valence-band top, the study from r²SCAN's energies, in the same gap, has (+1/0) at 0.55 eV; (0/−1) at 4.86 eV. That study's energy at a charge of +1 isn't plain r²SCAN's, whose self-interaction tends to spread a carrier. The trapped hole's energy is taken from its orbital, as calculated in the same structure without that carrier. Not all of that study's levels are settled.", "These further numbers aren't settled. By HSE06's own states, at +1, 0, −1 and −2, (+1/0) lies 0.22 eV above the valence-band top, and (0/−1) lies 0.28 eV below the conduction-band bottom."], "on_the_method": {"known_error": "This sort of defect wasn't checked systematically, but donors' levels deeper than 0.1 eV were 0.3 eV from measured ones on average, and anion vacancies' 0.5 eV."}}, "run_times": {"this_property": ["Our DFT code, r²SCAN single point (40 atoms, 24 k-points): 25 s on 16 vCPUs (Intel Xeon).", "Our DFT code, HSE06 single point with band energies (40 atoms, 2×2×2 k-mesh, bands at 1 k-point): 6.3 min on 16 vCPUs (Intel Xeon).", "Our DFT code, r²SCAN single point with band energies (40 atoms, 3×3×3 k-mesh, bands at 4 k-points): 33 s on 16 vCPUs (Intel Xeon).", "Our DFT code, r²SCAN DFPT Γ-point phonons, permittivity and Born charges with their ground state (40 atoms, 24 k-points, further k-points of its own for the field's response): 4.6 min on 16 vCPUs (AMD EPYC).", "pydefect, finite-size charge corrections, 25 runs: 2 to 4 s each on 4 vCPUs, summing to 73 s.", "Its runs, timed or not, include those on the perfect crystal, and the semilocal search for the defect's structures."]}}